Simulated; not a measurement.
{"material": "amorphous Bi₆₃Ti₂₄Ge₁₃ oxide", "family": "optical oxide films and glasses", "design": {"base": "Bi", "second": "Ge", "second_percent": 13, "third": "Ti", "third_percent": 24, "fourth": null, "fourth_percent": 0}, "nominal_atomic_percent": {"Bi": 23.46, "Ge": 4.84, "O": 62.76, "Ti": 8.94}, "method": "One cell of this glass, which learned potentials quenched from the melt and DFT then relaxed. One cell's values scatter about the glass's. Springs kept the hot anions from pairing. So fast a quench leaves more disorder than a real glass has, and the composition may really crystallise or unmix. VASP then calculated the cells in r²SCAN+rVV10 at one k-point, without spin. A cell counts as relaxed if no force is over 0.15 eV/Å. A learned potential proposes how the ions follow a strain or a field, and directions in which it slides are pinned. That can leave one cell's modulus a fifth too high. The moduli are Voigt's averages, an upper bound. Neighbours are counted within 1.32 times the cation's usual distance to its three nearest anions, and their means are over the cations. The mean bond length averages each kind of bond's median. The formation energy is from the elements' crystals and molecules, whose runs had their own cutoff and k-meshes, with no correction. The electrons' responses are plain r²SCAN's. ε∞ and the Born charges are from our DFT code, by perturbation theory on a 3×3×3 mesh, and the ions' part of κ from its r²SCAN+rVV10 forces at one k-point. For the charges and the ions' part, our DFT code first relaxed each cell's atoms and volume again, in r²SCAN+rVV10. ε∞, the other values and any relaxed structure shown are of the cells as VASP had relaxed them. The spectrum is VASP's, of independent electrons on a 2×2×2 mesh, with the empty bands raised by HSE06's shift. Tauc's line is fitted where α is 30,000 to 200,000 per cm, and no gap is given where it ends well below the cells' lowest transitions. The index is at 633 nm, from our DFT code's ε∞, with that spectrum's dispersion.", "check_against_measurements": {"summary": "Against measurements on dense films and bulk glasses of oxides and oxynitrides, this method's mean error, and its root-mean-square error in a change, were: density 1% low and 5% (45 cases); Young's modulus 18% low and 21% (29 cases); index 1% high and 3% (34 cases); dielectric constant κ 3% low and 37% (76 cases); Tauc gap 13% low and 23% (31 cases, and 1 with no value). Over amorphous materials of all sorts, they were 1% high and 2% for 50 bond lengths, and 1% high and 13% for 53 coordination numbers. No formation energy or thermal conductivity was compared. Those cases had ε∞, the Born charges and the forces from VASP, so the index and κ with our DFT code's haven't been compared with measurements.", "properties": {"density": {"bar": "met", "least_change_taken_as_resolved": "12%"}, "Young's modulus": {"bar": "missed, with an error in a change of 21% (23% among films), against a bar of 11% and 64% for predicting no change", "least_change_taken_as_resolved": "26%"}, "refractive index": {"bar": "missed, with an error in a change of 4.1% among films, against a bar of 3.5% and 19% for predicting no change", "least_change_taken_as_resolved": "7%"}, "dielectric constant κ": {"bar": "missed, with an error in a change of 37% (45% among films), against a bar of 15% and 90% for predicting no change", "least_change_taken_as_resolved": "57%"}, "Tauc gap": {"bar": "missed, with an error in a change of 23%, against a bar of 9% and 39% for predicting no change", "least_change_taken_as_resolved": "26%"}, "mean bond length": {"bar": "missed, with an error in a change of 2.7% among films, against a bar of 2% and 22% for predicting no change", "least_change_taken_as_resolved": "4%"}, "mean coordination number": {"bar": "missed, with an error in a change of 13% (15% among films), against a bar of 10% and 69% for predicting no change", "least_change_taken_as_resolved": "17%"}}}, "atoms_in_the_cell": {"Bi": 24, "Ge": 5, "O": 64, "Ti": 9}, "density_g_per_cm3": 6.935, "youngs_modulus_gpa": null, "mean_coordination": 5.289, "mean_bond_length_angstrom": 2.169, "formation_energy_ev_per_atom": -1.904, "static_dielectric_constant": 27.464, "refractive_index": 2.272, "tauc_gap_ev": 3.544, "bulk_modulus_gpa": null, "shear_modulus_gpa": null, "electronic_dielectric_constant": 4.835, "hse06_gap_between_levels_at_gamma_ev": 3.494, "failures": [], "structure_from_the_learned_potential": {"cubic_cell_side_angstrom": 11.935, "positions_angstrom": {"Bi": [[4.985, 0.016, 0.388], [7.584, 8.688, 2.516], [10.775, 6.979, 7.948], [1.465, 3.556, 6.401], [1.844, 10.73, 11.298], [3.327, 11.761, 6.448], [3.638, 7.866, 6.411], [5.225, 8.408, 11.556], [11.619, 7.71, 4.383], [6.402, 5.365, 2.681], [7.067, 1.547, 6.543], [5.131, 10.294, 8.758], [6.659, 7.031, 8.104], [0.564, 7.636, 0.561], [9.778, 8.797, 10.738], [3.456, 2.611, 3.417], [10.795, 10.905, 1.721], [3.094, 1.744, 9.736], [8.945, 11.658, 4.511], [3.706, 5.321, 11.787], [9.786, 3.439, 8.603], [5.221, 4.522, 6.121], [0.064, 0.396, 7.805], [11.874, 4.226, 2.95]], "Ge": [[8.795, 8.437, 5.531], [2.981, 6.245, 3.359], [10.242, 2.583, 5.475], [0.356, 4.428, 11.004], [7.419, 5.741, 11.083]], "O": [[8.693, 4.753, 11.803], [6.915, 3.593, 1.563], [2.893, 7.931, 2.868], [4.708, 6.147, 7.438], [0.938, 2.602, 4.612], [4.136, 9.403, 4.814], [9.694, 3.948, 2.111], [7.48, 2.048, 8.703], [9.978, 2.177, 11.815], [7.349, 5.604, 6.479], [1.435, 5.631, 3.955], [4.995, 3.292, 8.034], [10.975, 6.209, 2.669], [0.86, 11.524, 5.733], [11.538, 4.957, 0.54], [8.187, 6.572, 1.862], [3.407, 9.827, 7.635], [8.682, 3.166, 6.116], [5.184, 2.18, 10.668], [4.023, 10.33, 1.542], [3.384, 3.322, 5.522], [0.818, 2.723, 11.254], [9.211, 9.913, 0.394], [5.064, 1.232, 2.165], [5.969, 6.105, 0.073], [7.873, 4.742, 4.032], [3.078, 0.658, 11.735], [2.848, 0.746, 4.221], [10.076, 9.301, 4.607], [10.646, 4.161, 4.762], [3.443, 5.18, 2.004], [9.01, 8.119, 7.274], [0.008, 9.183, 1.89], [6.114, 10.199, 3.479], [4.134, 0.4, 8.491], [0.534, 0.041, 2.718], [7.867, 10.06, 5.789], [6.86, 4.772, 9.709], [0.133, 8.925, 10.876], [10.633, 1.246, 4.431], [5.698, 8.547, 6.711], [10.885, 1.5, 9.382], [11.726, 11.731, 11.9], [8.012, 7.258, 10.464], [1.752, 5.449, 10.86], [5.209, 8.11, 9.449], [11.151, 2.474, 7.003], [4.17, 6.183, 4.666], [11.38, 4.579, 9.529], [5.496, 3.253, 3.782], [1.404, 0.092, 9.676], [9.701, 6.82, 5.072], [5.566, 11.438, 6.18], [5.594, 7.977, 2.239], [8.091, 1.451, 1.758], [7.302, 1.17, 4.279], [8.916, 0.545, 6.437], [1.75, 1.711, 7.481], [4.109, 10.255, 10.664], [0.198, 7.341, 6.452], [7.373, 7.957, 4.5], [3.447, 7.381, 11.787], [9.979, 5.182, 7.269], [10.36, 7.237, 0.161]], "Ti": [[8.704, 3.006, 0.994], [11.422, 1.443, 11.096], [8.792, 5.163, 5.494], [9.785, 5.821, 1.276], [6.053, 9.897, 5.319], [4.343, 9.195, 2.914], [6.595, 2.021, 2.775], [6.132, 3.038, 9.376], [0.929, 0.681, 4.295]]}}, "structure_relaxed_by_dft": {"cubic_cell_side_angstrom": 11.784, "positions_angstrom": {"Bi": [[4.925, 11.58, 0.473], [7.562, 8.518, 2.595], [10.85, 7.024, 7.934], [1.543, 3.536, 6.33], [1.615, 10.585, 11.389], [3.203, 11.64, 6.39], [3.509, 7.741, 6.535], [4.88, 8.015, 11.444], [11.527, 7.704, 4.286], [6.348, 5.23, 2.432], [7.076, 1.254, 6.799], [4.888, 10.157, 8.802], [6.605, 7.03, 8.008], [0.754, 7.434, 0.603], [9.497, 8.793, 10.777], [3.416, 2.549, 3.314], [10.583, 10.753, 1.799], [2.77, 1.73, 9.675], [8.886, 11.599, 4.36], [3.761, 4.672, 11.742], [9.623, 3.533, 8.469], [5.395, 4.638, 5.688], [11.619, 0.382, 7.459], [11.731, 4.158, 2.988]], "Ge": [[8.75, 8.577, 5.631], [2.806, 6.173, 3.446], [10.052, 2.45, 5.44], [0.436, 4.15, 10.81], [7.447, 5.693, 10.864]], "O": [[8.716, 4.668, 11.5], [6.868, 3.365, 1.4], [2.767, 7.807, 2.762], [4.795, 5.977, 7.352], [1.08, 2.663, 4.439], [4.026, 9.259, 4.85], [9.714, 3.89, 1.92], [7.255, 2.052, 9.139], [9.592, 1.879, 11.518], [7.402, 5.591, 6.473], [1.229, 5.72, 4.147], [5.685, 2.986, 7.184], [10.813, 6.19, 2.593], [0.558, 11.445, 5.412], [11.681, 5.021, 0.434], [8.107, 6.456, 1.659], [3.171, 9.747, 7.666], [8.57, 3.156, 6.203], [4.676, 3.207, 10.092], [3.862, 10.152, 1.652], [3.479, 3.34, 5.364], [0.488, 2.418, 11.194], [8.657, 9.56, 0.714], [5.168, 1.032, 2.248], [5.893, 5.814, 11.691], [7.766, 4.836, 3.967], [3.279, 0.894, 11.652], [2.746, 0.647, 4.149], [9.923, 9.414, 4.548], [10.448, 4.108, 4.726], [3.166, 4.898, 2.3], [9.128, 8.273, 7.337], [11.768, 9.041, 1.856], [6.005, 10.054, 3.475], [4.032, 0.463, 8.481], [0.552, 0.141, 2.352], [7.792, 10.267, 5.892], [7.048, 4.947, 9.287], [0.633, 8.752, 10.716], [10.554, 1.462, 4.037], [5.515, 8.613, 6.804], [10.428, 1.368, 9.08], [11.01, 11.177, 11.548], [7.878, 7.34, 10.41], [2.106, 4.476, 10.407], [4.964, 7.906, 9.333], [11.176, 2.545, 6.857], [4.016, 6.314, 4.713], [11.347, 4.51, 9.344], [5.487, 3.268, 3.594], [1.046, 0.139, 9.786], [9.586, 6.922, 5.019], [5.416, 11.395, 6.148], [5.546, 7.79, 2.275], [8.223, 1.378, 2.075], [7.181, 1.277, 4.552], [9.464, 0.714, 6.228], [1.758, 1.608, 7.292], [3.781, 10.009, 10.691], [0.344, 7.497, 6.388], [7.212, 8.093, 4.82], [3.234, 6.755, 11.574], [9.99, 5.274, 7.159], [10.358, 7.169, 0.036]], "Ti": [[8.65, 2.803, 0.975], [11.057, 1.108, 10.739], [8.801, 5.2, 5.415], [9.763, 5.737, 1.147], [5.976, 9.795, 5.33], [4.277, 9.01, 2.987], [6.589, 1.935, 2.871], [6.077, 3.323, 8.976], [0.865, 0.731, 4.027]]}}, "notes_on_the_results": {"why_null": "Values of youngs_modulus_gpa, bulk_modulus_gpa and shear_modulus_gpa that aren't known to be sound are left out."}, "run_times": ["r²SCAN response to a field in our DFT code, 8 runs (102 atoms): 34 to 42 s each on one H100.", "r²SCAN+rVV10 relaxation in our DFT code, 4 runs (102 atoms): 81 to 450 s each on 8 vCPUs (AMD EPYC, Intel Xeon).", "r²SCAN+rVV10 force constants in our DFT code, along moves proposed by the learned potential PET-MAD-S 1.6, 4 runs (102 atoms): 154 to 238 s each on 8 vCPUs (AMD EPYC, Intel Xeon)."]}